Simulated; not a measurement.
{"formula": "Ni2Pt3Cu4", "space_group": "C2/m", "property": "magnetic ground state among collinear orders", "method": {"name": "r²SCAN", "program": "dft", "known_error": "On metals of V to Ni other than oxides and halides in our tests, it told rightly whether a magnet has a net moment or is an antiferromagnet in 82 of 96, made strong magnets' net moments 14% too large on average, and gave moments to 13 of 22 that have no magnetic order. Its competing phases and elements may have used any of our builds. Put on one zero, their energies agreed within 0.13 meV per atom in nine of ten, but about one magnetic run in fifty ended in another state."}, "notes": ["The moments are spins alone, and a site's is that within a sphere whose radius is about 0.4 of its atom's shortest bond.", "A label such as Pt1 counts that element's sites, in the structure's order.", "The values with spin–orbit coupling rest on a further run, with no atom moved and the spins started along c. All the others leave it out.", "Moments that are too large can reverse the polarisation's sign, as they do in iron.", "In our tests r²SCAN made most magnetic metals' net moments too large, a few by over half. A weak moment can be several times too large, and even a large one may not be real."], "caution": "Some of these results are doubtful; see the notes after them.", "values": {"magnetic_order": "ferromagnetic", "kind_of_order_is_decided_in_this_method": true, "net_moment_μB_per_formula_unit": 1.88, "magnetisation_T": 0.19, "site_moments_μB": {"Ni": 0.84, "Pt1": 0.14, "Pt2": 0.11}, "spin_polarisation_at_fermi_level_percent": -46, "with_spin_orbit": {"sizes_of_spin_moments_μB": {"Ni": 0.83, "Pt": 0.13}, "net_spin_moment_μB_per_formula_unit": 1.91}, "without_it_on_the_same_k_points": {"sizes_of_spin_moments_μB": {"Ni": 0.86, "Pt": 0.14}, "net_spin_moment_μB_per_formula_unit": 2.02}, "list_of_orders": [{"order": "parallel spins", "energy_meV_per_magnetic_atom": 0}, {"order": "spins opposed in none of the Ni–Ni pairs at 2.51 Å, none at 4.50 Å and all at 6.55 Å", "energy_meV_per_magnetic_atom": 5.6}, {"order": "spins opposed in none of the Ni–Ni pairs at 2.51 Å, all at 4.50 Å and all at 6.55 Å", "energy_meV_per_magnetic_atom": 10.5}, {"order": "spins opposed in none of the Ni–Ni pairs at 2.51 Å, all at 4.50 Å and none at 6.55 Å", "energy_meV_per_magnetic_atom": 14.7}, {"order": "spins opposed in all of the Ni–Ni pairs at 2.51 Å, none at 4.50 Å and none at 6.55 Å", "energy_meV_per_magnetic_atom": 46}]}, "structure": {"cell": {"a": 13.249, "b": 2.685, "c": 7.061, "beta": 114.26}, "sites": [["Ni", "4i", 0.3288, 0, 0.9949], ["Pt", "2a", 0, 0, 0], ["Pt", "4i", 0.1456, 0, 0.6715], ["Cu", "4i", 0.187, 0, 0.3349], ["Cu", "4i", 0.4745, 0, 0.6659]], "relaxed_in": "r²SCAN", "starting_structure": "a calculated one from the Alexandria database"}, "ground_state": {"method": "r²SCAN", "program": "dft", "energy_above_hull_meV_per_atom": 48}, "notes_on_the_results": {"notes": ["By their coarse meshes of k-points, the list's energies can be several meV off.", "The polarisation is averaged over about 0.1 eV, and is negative since it favours the minority spin.", "This is the lowest state found from 14 collinear starts. The list's distances and energies, per Ni, are from rougher runs with fewer k-points, on the structure relaxed from parallel spins. With the two compared states relaxed and with the full k-points, the best other state lies 5.5 meV per Ni higher. The list leaves out further states, from +48 up."]}}